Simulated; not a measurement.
{"material": "amorphous SiO₂/largely crystalline HfO₂ with an oxide layer of Nd", "family": "dipole layers between amorphous silica and largely crystalline hafnia", "design": {"dopant": "Nd", "codopant": null, "share": 50}, "added_cations_1e14_per_cm2": {"Nd": 7.26}, "method": "Learned potentials made this structure. NEP89 quenched the two films, and PET-MAD relaxed them, and then, with every mass set to 25 u, melted the middle of the stack at 5000 K, held it at 3200 K for 4.5 ps, cooled it to 1400 K in 9 ps and then to 100 K, and relaxed it. r²SCAN in our DFT code at 500 eV (PAW, Γ point, dipole correction) then relaxed it for up to 12 steps, towards 0.12 eV/Å. Atoms tagged 0 stayed where the potentials put them, and those tagged 2 moved as one body. The undoped stacks' and crystalline oxides' values were calculated beforehand in our DFT code, with the same PAW files. A threshold shift is the vacuum step of a blank, which is the same stack with a layer of HfO₂, less this stack's. The learned potential is poor for open 4f shells, so it melted La in place of Nd, and only the DFT relaxation tells the two apart. There Nd is trivalent, with its 4f electrons held in the core, so their levels are left out of the gap.", "check_against_measurements": "This method missed its check: for six elements, differences between mean shifts were 0.32 V off, where 0.25 was allowed and predicting no change gives 0.44. That supports a large change's direction, and not its size. The other quantities are unchecked. No measured shift was compared for Nd.", "limits": "There is no silicon channel, gate metal or fixed charge, and the layer was put at the interface by hand. The potentials have no explicit long-range electrostatics. PET-MAD's energies favour large dipoles more than r²SCAN's do, so it probably exaggerates differences between layers. The slab's free faces can set its gap. The melt's height is fixed by an assumed volume for each oxide, which the added thickness mostly repeats.", "note": "This is one small glass. Its step scatters from glass to glass by 0.6 to 1.2 V, depending on the layer, so only the mean of many is a prediction. A state's shares are as our DFT code divides it among the atoms, and another division would give other shares.", "caution": "Some of these results are doubtful; see the notes after them.", "zero_of_the_shifts": "The blank only adds HfO₂ to HfO₂, which should shift nothing, yet its vacuum step lies 0.26 ± 0.05 V from that of the stack with no layer, for an unknown cause. So the zero of these shifts is unsure by about that much, and those from the blank were mostly more negative than the measured ones.", "threshold_shift_of_all_cells_V": {"mean": -0.508, "standard_error": 0.069, "cells": 127, "mean_from_the_stack_with_no_layer": -0.242}, "r2SCAN": {"vacuum_step_hafnia_less_silica_eV": -0.397, "slab_gap_eV": 4.182, "highest_filled_state_shares": {"Si": 0.0, "O": 0.96, "Hf": 0.04, "Nd": 0.0}, "lowest_empty_state_shares": {"Si": 0.09, "O": 0.55, "Hf": 0.18, "Nd": 0.18}, "threshold_shift_V": -0.454, "largest_force_left_eV_per_angstrom": 0.749, "dopants": {"Nd": {"effective_coordination_number": 5.39, "oxygen_bond_angstrom": 2.392, "share_of_its_oxygens_on_Si": 0.5, "share_of_its_oxygens_on_Hf": 0.7}}, "Si_O_Si_bridges": 37, "oxygens_on_one_Si": 22, "O_O_bonds": 0}, "structure_from_the_learned_potentials": {"cell_angstrom": [10.5, 10.5, 30.0], "elements": "Si O Si O O O O O O Si O O O O Si Si O Si O Si O O O O Si O Si Si O O Si O O Si Si Si O O O Si O Si O O O Si Si Si Si O O O O O O O O O O O Si Si O O Si O O Si O O O O O O O Hf Hf O O Hf O O O Hf O O Hf O Hf O O Hf O Hf O O Hf Hf O O Hf O O Hf O O O O Hf Hf Hf O O O O O Hf O Hf O O O O O O O O Hf Hf O O O Hf Hf Hf O O O O O O Hf Hf O O O O O O O Nd O Nd Nd O O O O Nd Nd Nd O Nd Nd", "tags": "00010100001101010001111001111001111101100101001000011001000111011110001111212111112121212121211111221211212122221112212222211211122122121222122211111111111111111111", "positions_angstrom": [[9.522, 5.212, 6.688], [1.116, 10.161, 7.898], [8.882, 2.516, 6.681], [8.916, 7.728, 13.9], [2.77, 6.05, 5.855], [2.042, 1.724, 12.902], [8.828, 3.955, 5.904], [6.67, 3.954, 9.254], [2.35, 8.626, 5.973], [1.227, 9.735, 6.308], [10.022, 4.109, 16.765], [0.959, 6.046, 15.875], [7.623, 1.512, 6.414], [4.079, 8.428, 10.205], [9.323, 7.994, 6.627], [2.682, 5.024, 9.396], [2.025, 3.406, 5.593], [4.542, 7.228, 9.138], [2.175, 1.933, 7.643], [2.666, 9.2, 10.558], [7.933, 1.747, 10.335], [0.142, 1.324, 9.536], [1.384, 6.064, 9.321], [5.944, 7.46, 8.319], [6.15, 8.318, 6.94], [2.503, 9.286, 12.181], [3.304, 5.776, 17.532], [0.323, 7.298, 9.476], [2.639, 0.251, 9.924], [8.635, 5.38, 8.055], [1.447, 2.0, 6.186], [1.368, 7.116, 13.287], [5.471, 2.534, 11.084], [5.616, 2.251, 14.989], [2.648, 2.363, 14.237], [8.278, 1.311, 14.375], [1.71, 0.561, 5.465], [2.315, 3.864, 10.415], [9.746, 6.886, 10.665], [3.375, 7.465, 6.423], [9.518, 6.581, 5.845], [2.123, 8.528, 13.594], [7.717, 8.217, 6.52], [4.149, 5.797, 9.822], [3.365, 7.484, 8.049], [2.111, 4.739, 6.569], [0.634, 5.198, 17.214], [8.258, 4.146, 9.03], [6.875, 0.624, 7.58], [3.033, 4.495, 7.864], [9.944, 7.774, 8.133], [1.164, 9.526, 14.462], [4.312, 2.491, 14.055], [5.924, 9.937, 7.032], [8.842, 2.826, 8.279], [9.226, 9.983, 10.725], [4.935, 7.755, 5.968], [0.576, 4.932, 7.067], [10.242, 9.147, 5.939], [1.277, 8.489, 10.07], [8.991, 0.635, 9.671], [6.446, 2.368, 9.87], [5.98, 1.523, 8.572], [9.55, 1.504, 13.411], [9.181, 5.555, 11.461], [9.152, 4.315, 10.362], [7.742, 5.623, 12.166], [1.67, 0.915, 8.796], [10.326, 1.927, 6.309], [8.086, 10.448, 8.425], [8.616, 1.833, 15.911], [2.064, 3.899, 14.344], [7.304, 4.572, 17.903], [1.44, 0.781, 20.748], [1.476, 4.639, 24.53], [8.591, 2.945, 17.707], [8.481, 6.084, 23.0], [8.417, 9.652, 17.009], [8.431, 5.917, 20.835], [10.225, 5.07, 20.354], [5.927, 3.683, 15.675], [10.066, 1.618, 18.311], [6.724, 2.248, 22.524], [6.728, 5.289, 19.891], [1.469, 2.195, 24.467], [2.718, 7.208, 17.976], [3.224, 3.491, 24.106], [3.012, 8.89, 20.191], [6.726, 3.498, 24.111], [3.391, 2.21, 19.017], [4.979, 9.89, 24.527], [3.048, 0.369, 19.445], [10.222, 7.491, 22.509], [7.712, 8.342, 15.429], [7.195, 9.556, 19.271], [5.03, 0.615, 20.824], [1.571, 7.775, 19.539], [6.528, 10.437, 17.535], [6.729, 10.218, 22.714], [8.482, 9.896, 24.525], [6.634, 1.71, 20.389], [3.229, 4.962, 22.715], [6.886, 2.085, 13.941], [8.555, 8.166, 18.456], [10.225, 10.217, 22.703], [8.94, 3.539, 19.702], [3.224, 2.241, 22.519], [4.632, 5.28, 18.318], [4.979, 0.832, 23.005], [10.229, 8.745, 24.093], [1.476, 0.829, 22.992], [10.217, 2.245, 22.513], [1.982, 10.203, 17.842], [2.115, 4.668, 17.756], [0.952, 3.521, 20.409], [8.477, 2.203, 24.476], [4.979, 6.08, 23.003], [4.012, 5.544, 13.025], [3.23, 8.743, 24.097], [6.739, 7.496, 22.518], [3.232, 7.489, 22.514], [3.231, 10.214, 22.706], [4.973, 4.642, 24.535], [6.836, 7.025, 18.835], [5.133, 6.094, 20.849], [1.478, 7.448, 24.462], [6.91, 6.379, 15.215], [10.303, 1.845, 20.307], [2.647, 5.855, 14.323], [8.488, 7.452, 24.475], [6.728, 4.969, 22.721], [10.3, 8.577, 19.283], [8.476, 0.836, 22.998], [1.478, 6.076, 22.996], [5.99, 5.374, 16.608], [4.972, 2.198, 24.48], [5.848, 3.5, 20.257], [4.984, 7.449, 24.473], [8.478, 4.646, 24.531], [10.227, 4.963, 22.711], [5.95, 8.903, 16.236], [6.734, 8.746, 24.103], [10.224, 3.492, 24.102], [1.48, 9.89, 24.517], [1.453, 6.176, 20.788], [8.496, 1.06, 20.891], [0.034, 5.958, 18.552], [4.701, 10.055, 18.336], [3.357, 8.05, 14.523], [10.237, 4.956, 12.543], [3.653, 9.751, 16.159], [7.051, 1.736, 18.384], [0.655, 2.895, 11.685], [9.819, 9.469, 12.764], [5.481, 1.029, 16.007], [8.827, 7.226, 16.7], [3.916, 5.802, 16.022], [8.046, 10.185, 14.383], [3.388, 3.921, 20.308], [9.37, 5.672, 14.633], [5.404, 8.483, 20.39], [2.361, 1.428, 15.542], [0.348, 0.493, 16.387], [5.678, 4.393, 12.336]]}, "structure_after_r2SCAN": {"cell_angstrom": [10.5, 10.5, 30.0], "elements": "Si O Si O O O O O O Si O O O O Si Si O Si O Si O O O O Si O Si Si O O Si O O Si Si Si O O O Si O Si O O O Si Si Si Si O O O O O O O O O O O Si Si O O Si O O Si O O O O O O O Hf Hf O O Hf O O O Hf O O Hf O Hf O O Hf O Hf O O Hf Hf O O Hf O O Hf O O O O Hf Hf Hf O O O O O Hf O Hf O O O O O O O O Hf Hf O O O Hf Hf Hf O O O O O O Hf Hf O O O O O O O Nd O Nd Nd O O O O Nd Nd Nd O Nd Nd", "tags": "00010100001101010001111001111001111101100101001000011001000111011110001111212111112121212121211111221211212122221112212222211211122122121222122211111111111111111111", "positions_angstrom": [[9.522, 5.212, 6.688], [1.116, 10.161, 7.898], [8.882, 2.516, 6.681], [9.328, 8.199, 13.73], [2.77, 6.05, 5.855], [2.253, 2.456, 12.998], [8.828, 3.955, 5.904], [6.67, 3.954, 9.254], [2.35, 8.626, 5.973], [1.227, 9.735, 6.308], [10.712, 4.738, 16.705], [1.676, 6.701, 15.947], [7.623, 1.512, 6.414], [4.074, 8.406, 10.226], [9.323, 7.994, 6.627], [2.7, 5.052, 9.372], [2.025, 3.406, 5.593], [4.542, 7.228, 9.138], [2.175, 1.933, 7.643], [2.684, 9.236, 10.539], [7.938, 1.725, 10.329], [0.179, 1.345, 9.569], [1.424, 6.094, 9.305], [5.944, 7.46, 8.319], [6.15, 8.318, 6.94], [2.445, 9.489, 12.143], [4.027, 6.363, 17.498], [0.344, 7.326, 9.466], [2.696, 0.253, 9.863], [8.635, 5.38, 8.055], [1.447, 2.0, 6.186], [1.684, 7.333, 13.446], [5.441, 2.51, 11.056], [6.076, 2.702, 14.892], [3.065, 2.846, 14.313], [8.759, 1.777, 14.27], [1.71, 0.561, 5.465], [2.442, 3.912, 10.421], [9.768, 6.896, 10.603], [3.375, 7.465, 6.423], [9.518, 6.581, 5.845], [2.306, 8.839, 13.667], [7.717, 8.217, 6.52], [4.208, 5.778, 9.799], [3.365, 7.484, 8.049], [2.111, 4.739, 6.569], [1.336, 5.787, 17.217], [8.258, 4.146, 9.03], [6.875, 0.624, 7.58], [3.033, 4.495, 7.864], [9.944, 7.774, 8.133], [1.304, 9.836, 14.461], [4.731, 2.938, 14.002], [5.924, 9.937, 7.032], [8.842, 2.826, 8.279], [9.267, 9.917, 10.648], [4.935, 7.755, 5.968], [0.576, 4.932, 7.067], [10.242, 9.147, 5.939], [1.308, 8.51, 10.057], [8.999, 0.622, 9.676], [6.451, 2.333, 9.884], [5.98, 1.523, 8.572], [9.836, 1.836, 13.061], [9.083, 5.646, 11.405], [9.179, 4.326, 10.358], [7.548, 5.801, 11.781], [1.67, 0.915, 8.796], [10.326, 1.927, 6.309], [8.086, 10.448, 8.425], [9.32, 2.383, 15.702], [2.658, 4.388, 14.71], [7.999, 5.067, 17.848], [2.186, 1.319, 20.636], [2.271, 5.195, 24.404], [9.326, 3.471, 17.57], [9.276, 6.64, 22.874], [9.044, 10.204, 16.914], [9.218, 6.445, 20.74], [11.027, 5.619, 20.289], [6.438, 4.081, 15.645], [10.782, 2.148, 18.178], [7.519, 2.804, 22.398], [7.497, 5.815, 19.834], [2.264, 2.751, 24.342], [3.501, 7.827, 17.894], [4.02, 4.047, 23.98], [3.756, 9.427, 20.14], [7.521, 4.054, 23.985], [4.16, 2.74, 18.937], [5.774, 10.445, 24.401], [3.819, 0.915, 19.384], [11.018, 8.047, 22.383], [8.308, 8.786, 15.371], [7.871, 10.138, 19.183], [5.801, 1.118, 20.7], [2.295, 8.409, 19.412], [7.16, 10.964, 17.425], [7.524, 10.774, 22.588], [9.277, 10.452, 24.399], [7.397, 2.228, 20.257], [4.024, 5.518, 22.589], [7.334, 2.481, 13.864], [9.246, 8.738, 18.391], [11.02, 10.773, 22.577], [9.76, 4.104, 19.547], [4.019, 2.797, 22.393], [5.331, 5.817, 18.284], [5.774, 1.388, 22.879], [11.024, 9.3, 23.967], [2.272, 1.385, 22.866], [11.012, 2.801, 22.387], [2.684, 10.623, 17.834], [2.826, 5.27, 17.766], [1.77, 4.078, 20.319], [9.272, 2.759, 24.35], [5.774, 6.636, 22.877], [4.306, 5.98, 12.909], [4.025, 9.299, 23.971], [7.534, 8.052, 22.392], [4.027, 8.045, 22.388], [4.026, 10.77, 22.58], [5.768, 5.197, 24.409], [7.575, 7.582, 18.824], [5.885, 6.627, 20.748], [2.273, 8.004, 24.336], [7.692, 6.77, 15.273], [11.083, 2.423, 20.178], [3.256, 6.289, 14.408], [9.283, 8.008, 24.349], [7.523, 5.524, 22.595], [11.004, 9.227, 19.123], [9.272, 1.392, 22.872], [2.273, 6.631, 22.87], [6.65, 5.753, 16.534], [5.767, 2.754, 24.354], [6.599, 4.02, 20.161], [5.779, 8.004, 24.347], [9.273, 5.202, 24.406], [11.022, 5.518, 22.585], [6.551, 9.373, 16.17], [7.529, 9.302, 23.977], [11.019, 4.048, 23.976], [2.275, 10.445, 24.391], [2.244, 6.769, 20.654], [9.279, 1.644, 20.761], [0.742, 6.582, 18.518], [5.377, 10.51, 18.253], [3.663, 8.569, 14.49], [10.087, 5.122, 12.582], [4.281, 10.194, 16.137], [7.766, 2.261, 18.23], [0.687, 3.185, 11.644], [10.117, 9.993, 12.678], [5.96, 1.468, 15.919], [9.598, 7.84, 16.61], [4.633, 6.375, 15.981], [8.54, 10.655, 14.367], [4.165, 4.517, 20.186], [10.232, 6.349, 14.631], [6.113, 8.994, 20.265], [2.866, 1.696, 15.47], [0.91, 0.727, 16.482], [5.618, 4.639, 11.808]]}, "notes_on_the_results": {"known_limit": "Where our DFT code holds a lanthanide's 4f shell in the core, it uses pslibrary's PAW files with an added f projector. That projector was set by agreement with VASP, so a repeat in VASP isn't wholly independent. "}, "run_times": ["melt and quench of 2 cells with the learned potential PET-MAD, 64 runs (164 atoms): 2,869 to 5,592 s each on 4 vCPUs (AMD EPYC, Intel Xeon).", "r²SCAN relaxation in our DFT code, 127 runs (164 atoms): 146 to 1,504 s each on 16 vCPUs (AMD EPYC, Intel Xeon).", "HSE06 single point in our DFT code, 4 runs (164 atoms): 504 to 680 s each on 16 vCPUs (AMD EPYC, Intel Xeon)."]}